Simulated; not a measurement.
{"formula": "Ta2Pt9Ag", "space_group": "P4/mmm", "property": "optical response and colour of a metal", "method": {"name": "r²SCAN", "program": "dft", "known_error": "In our tests on 21 metals, its reflectance near 633 nm missed the measured one by 4 percentage points in the median, but by 19 to 28 in copper, TiN and AuAl₂, and in an earlier test by 38 in VN."}, "notes": ["The spectrum is that of independent particles, without local fields or spin–orbit coupling. The free electrons' damping isn't calculated, but taken as 0.1 eV. The transitions between bands are smeared by 0.1 eV, and their lifetimes, which would smooth peaks and dips, are left out.", "A reflectance is a flat surface's at normal incidence, and the colour is that of its mirror reflection in daylight. They and ε are means over polarisations. The film is free-standing and has that mean ε, and the sunlight is AM1.5G. The sphere is far smaller than the wavelength, and a value for a range is a mean over photon energy.", "The lowest plasmon is taken as the first energy at which ε₁ rises through zero with an ε₂ under 2, or under 5 if that zero is sharp."], "structure": {"cell": {"a": 3.984, "c": 11.829}, "sites": [["Ta", "2g", 0, 0, 0.3252], ["Pt", "1c", 0.5, 0.5, 0], ["Pt", "2e", 0, 0.5, 0.5], ["Pt", "2h", 0.5, 0.5, 0.3374], ["Pt", "4i", 0, 0.5, 0.1742], ["Ag", "1a", 0, 0, 0]], "relaxed_in": "r²SCAN", "starting_structure": "a calculated one from the Alexandria database"}, "values": {"unscreened_plasma_energy_of_free_electrons_eV": 3.18, "least_unscreened_plasma_energy_over_polarisations_eV": 2.74, "polarisation_of_plasmon_and_onset": "across c", "lowest_plasmon_eV": null, "interband_onset_eV": null, "reflectance_percent": {"450 nm": 62, "550 nm": 59, "633 nm": 60, "650 nm": 60}, "permittivity_at_633_nm": {"ε1": 7.0, "ε2": 36}, "interband_ε2": {"0.5 eV": 24, "0.75 eV": 23, "1 eV": 33, "1.25 eV": 47, "1.5 eV": 43, "2 eV": 35, "3 eV": 23, "5 eV": 7.8}, "colour_CIELAB": {"L*": 82, "a*": 1, "b*": -2, "C*": 2}, "sunlight_absorbed_by_an_opaque_piece_percent": 40, "daylight_through_a_10_nm_film_percent": 12, "width_of_hyperbolic_range_eV": 0.0, "absorption_of_a_small_sphere_in_water_um2_per_um3": {"400 to 700 nm": 8.4, "700 to 1350 nm": 2.5}, "mean_interband_ε2_from_800_to_2500_nm": 35}, "ground_state": {"method": "r²SCAN", "program": "dft", "energy_above_hull_meV_per_atom": 0, "magnetic_order": "none"}, "notes_on_the_results": {"notes": ["The free electrons' plasma energy is 3.18 eV (3.4 across c and 2.7 along c). The plasmon is given for light polarised across c, where the crystal conducts best. That polarisation's ε₁ first rises through zero at 0.51 eV, but with an ε₂ of 31 that is too damped to count as a plasmon. That polarisation has no plasmon up to 24 eV.", "Up to 8 eV, the mean ε₂ of the transitions between bands has a local peak of 47 at 1.3 eV. For light polarised across c, the ε₂ of the transitions between bands is already over 1 at 0.3 eV, the lowest energy that is looked at, so no onset is given.", "At 633 nm, depending on the polarisation, it reflects 62% across c and 58% along c, a contrast of 4 points.", "The absorption of a small sphere of it in water has no strong, clear peak between 0.5 and 5 eV, but rises to 66 μm² per μm³ by 5 eV. The sphere's plasmon needs ε₁ near −3.5 and a small ε₂.", "From 7.31 eV to 7.56 eV, ε₁ is negative for one polarisation and positive for another, and that is the widest of several such stretches. But to count as hyperbolic it has to be larger in size than ε₂ in both, and no such range is 0.05 eV wide. Within that stretch it comes nearest at 7.34 eV, where ε is −0.09 + 4.6i across c and 0.08 + 4.3i along c."]}, "run_times": {"this_property": ["r²SCAN single point with independent-particle optics (12 atoms, 324 k-points, 162-point k-mesh for the optics, 216 bands, k·p interpolation between the k-points): 3.2 min on 4 vCPUs (AMD EPYC)."]}}